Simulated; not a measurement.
{"formula": "Co4SnSb12", "space_group": "Im-3", "property": "Mössbauer parameters", "of": {"nucleus": "119Sn"}, "method": {"name": "r²SCAN", "program": "dft", "known_error": "In our tests its isomer shifts missed 27 measured ones by 0.12 mm/s on average, and its splittings were typically a quarter off, and too large for tin(II)."}, "notes": ["The parameters are for atoms at rest. Velocities are for the γ ray of 23.87 keV.", "The isomer shift is against CaSnO₃ or SnO₂, from the density at the nucleus by a straight line that is fitted to the measured shifts of 27 sites. How well it ranks similar crystals hasn't been tested.", "The values leave out spin–orbit coupling.", "The remaining notes are on the crystal's structure and ground state.", "r²SCAN puts the magnetic metals Cr, Fe and Co too low in energy beside many of their compounds, so one that has been made can seem unstable, most of all where that element is among its competing phases. r²SCAN puts grey tin, the reference for Sn, about 0.1 eV per atom too far below white tin, the metal (against the real difference in Mehl et al., arXiv:2010.07168). So a metal's formation energy can be about 0.1 eV too high for each Sn atom, as our fit to measured intermetallics also finds, with a wide scatter. That changes its energy above the hull only where elemental Sn is a competing phase."], "values": {"sites": {"Sn": {"isomer_shift_mm_per_s": 3.2, "quadrupole_splitting_mm_per_s": 0}}}, "structure": {"cell": {"a": 9.137}, "sites": [["Co", "8c", 0.25, 0.25, 0.25], ["Sn", "2a", 0, 0, 0], ["Sb", "24g", 0, 0.1583, 0.3324]], "relaxed_in": "r²SCAN", "starting_structure": "a calculated one from the Materials Project"}, "ground_state": {"method": "r²SCAN", "program": "dft", "energy_above_hull_meV_per_atom": 86, "magnetic_order": "none"}, "notes_on_the_results": {"notes": ["By Löwdin's projections, Sn's valence shell holds 1.82 s and 2.08 p electrons. These counts move charge from anions to cations, so they compare only between sites with like neighbours, and to about 0.03 electron. In a few test crystals an s electron was worth about +3.6 mm/s of shift, and a p electron −0.4."]}, "run_times": {"this_property": ["r²SCAN single point with electric field gradients (17 atoms, 8×8×8 k-mesh): 12 s on 16 vCPUs (AMD EPYC).", "r²SCAN single point with electric field gradients (17 atoms, 256 k-points): 28 s on 4 vCPUs (Intel Xeon).", "r²SCAN single point (17 atoms, 256 k-points): 35 s on 4 vCPUs (AMD EPYC).", "Together these used 7.4 vCPU-minutes."]}}